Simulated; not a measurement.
{"formula": "AcSF", "space_group": "P4/nmm", "property": "point defect", "of": {"defect": "interstitial H"}, "method": {"name": "HSE06 supercell at one k-point, with the atoms held where r²SCAN left them after a search in PBEsol, and corrected for its size", "program": "VASP 6.6.1, with our DFT code for the band gap and the permittivities, and pydefect 0.10.1 for the correction", "known_error": "Hydrogen's levels were 0.09 eV from measured ones on average in eight semiconductors."}, "notes": ["Charges from +1 to −1 were calculated, in a supercell of 48 atoms whose images lie 11.0 Å apart. There, at one mean-value k-point, away from Γ, VASP relaxed ten defect structures with PBEsol, and then, with r²SCAN, the best at each charge that the defect held. A relaxation stops, often at its first step in the second functional, once it is predicted to gain under 4 meV more in the first or 8 meV in the second, and that gain is counted. One that runs out of steps may have up to 50 meV left. The size correction (after Kumagai and Oba) uses a static permittivity of 15.4 to 15.9 by axis.", "Only its likeliest places were calculated, so a lower one may have been missed. Only the nearest neighbours are listed, so longer bonds may be left out.", "The remaining notes are on the crystal's structure and ground state.", "The gap in r²SCAN is typically 20 to 30% too narrow, by our tests."], "caution": "Some of these results are doubtful; see the notes after them.", "structure": {"origin_choice": 2, "cell": {"a": 4.218, "c": 7.1}, "sites": [["Ac", "2c", 0.25, 0.25, 0.2299], ["S", "2c", 0.25, 0.25, 0.6566], ["F", "2a", 0.75, 0.25, 0]], "relaxed_in": "r²SCAN", "starting_structure": "a guess, made by putting other elements into another crystal's structure, and relaxing or resizing it with learned potentials"}, "values": {"host_band_gap_eV": 2.92, "stable_charges": [1, -1], "transition_levels": [{"charges": "+1/-1", "above_valence_band_eV": 2.59, "below_conduction_band_eV": 0.32}]}, "ground_state": {"method": "r²SCAN", "program": "our DFT code", "energy_above_hull_meV_per_atom": 0, "magnetic_order": "none"}, "notes_on_the_results": {"notes": ["VASP then ran HSE06 on three of the defect's structures and on the perfect cell, with the atoms held. Those are the states that were stable in r²SCAN or might become so, and the hybrid hasn't tested any other charge. The valence-band top is the perfect cell's highest level, moved by r²SCAN's step from its k-point to the true top, and the gap of 2.9 eV is HSE06's by our DFT code. These values leave out spin–orbit coupling, which narrows the ground state's gap by 0.07 eV.", "As the Fermi level rises through the gap, the defect's charge goes from +1 to −1. (+1/−1) lies 2.59 eV above the valence-band top and 0.32 eV below the conduction-band bottom. It takes more than one electron at once (negative U), and there the charge 0 lies 0.30 eV higher by a hydrogen-like estimate.", "Counting from the valence-band top, the study from r²SCAN's energies, in the same gap, has (+1/−1) at 2.61 eV.", "At a charge of +1, it has 1 S at 1.39 Å. At a charge of −1, it has 2 Ac at 2.29 to 2.32 Å and 2 S at 2.48 Å.", "HSE06 often makes so wide a gap too narrow, by a few tenths of an eV or, in the widest, by over 2 eV, so levels may lie further from one edge or both than is given, and one just inside the true gap may be missed."]}, "run_times": {"this_property": ["Our DFT code, r²SCAN single point (6 atoms, 64 k-points): 4 s on 4 vCPUs (Intel Xeon).", "Our DFT code, HSE06 single point with band energies (6 atoms, 64 k-points, bands at 1 k-point): 24 s on 16 vCPUs (AMD EPYC).", "Our DFT code, r²SCAN single point with band energies (6 atoms, 144 k-points, bands at 4 k-points): 7 s on 4 vCPUs (Intel Xeon).", "Our DFT code, r²SCAN DFPT Γ-point phonons, permittivity and Born charges with their ground state (6 atoms, 128 k-points, 128-point k-mesh for the field's response in a reduced basis, 864-point k-mesh for the sum of the electric susceptibility): 65 s on 16 vCPUs (Intel Xeon).", "pydefect, finite-size charge corrections, 12 runs: 2 to 4 s each on 4 vCPUs, summing to 28 s.", "Its runs, timed or not, include those on the perfect crystal, and the semilocal search for the defect's structures."]}}